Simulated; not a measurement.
{"formula": "Bi4(P2Se6)3", "space_group": "P-1", "property": "point defect", "of": {"defect": "I on Se's site", "site": ["Se", "2i", 0.3886, 0.8322, 0.9267]}, "method": {"name": "r²SCAN+rVV10 supercell at one k-point, searched from several starting structures in PBEsol, corrected for its size, and set against HSE06's band edges", "program": "VASP 6.6.1, with our DFT code for the band edges and the permittivity, and pydefect 0.10.1 for the correction", "known_error": "Twenty donors' levels were 0.15 eV from measured ones on average, but the seven deeper than 0.1 eV were 0.4 off and the worst 1.4; formation energies were 0.5 eV off for Schottky and Frenkel pairs, nearly all in halides, and a like calculation of neutral oxygen vacancies was 0.8 eV off."}, "notes": ["I₂ is taken as no richer than at 1000 K and 1 bar, and all else is at 0 K.", "Only the nearest neighbours are listed, so longer bonds may be left out.", "The remaining notes are on the crystal's structure and ground state.", "Without spin–orbit coupling, the gap in r²SCAN+rVV10 of a compound of Pb, Bi or Po can be far wider than the real one, as it is in PbTe and Bi₂Te₃.", "With spin–orbit coupling a gap in r²SCAN+rVV10 is usually too narrow, so it needn't be nearer the real one than the gap without."], "caution": "Some of these results are doubtful; see the notes after them.", "values": {"host_band_gap_eV": 2.04, "stable_charges": [1, -1], "further_charges_may_be_stable": true, "transition_levels": [{"charges": "+1/-1", "above_valence_band_eV": 1.4, "below_conduction_band_eV": 0.65}], "formation_energy_with_fermi_level_at_valence_band_top_eV": {"+1": 0.25, "-1": 3.05}, "formation_energy_with_fermi_level_in_mid_gap_eV": 1.27, "growth_for_these_energies": {"favours_the_defect": "most", "chemical_potentials_from_elements_at_0_K_eV": {"I": -1.06, "Se": -0.21}, "in_equilibrium_with": ["I₂ gas at 1000 K and 1 bar", "elemental P", "solid Bi₂Se₃ from the Materials Project"]}}, "structure": {"cell": {"a": 6.796, "b": 12.261, "c": 17.899, "alpha": 93.81, "beta": 90.43, "gamma": 91.58}, "sites": [["Bi", "2i", 0.0211, 0.1001, 0.1128], ["Bi", "2i", 0.0664, 0.4673, 0.8108], ["Bi", "2i", 0.4317, 0.9721, 0.3103], ["Bi", "2i", 0.4704, 0.6053, 0.6158], ["P", "2i", 0.0525, 0.1647, 0.7716], ["P", "2i", 0.0611, 0.4894, 0.4423], ["P", "2i", 0.0732, 0.8248, 0.113], ["P", "2i", 0.4278, 0.4131, 0.1512], ["P", "2i", 0.4308, 0.0792, 0.4872], ["P", "2i", 0.4523, 0.7468, 0.8197], ["Se", "2i", 0.1168, 0.9888, 0.7494], ["Se", "2i", 0.1203, 0.3179, 0.4193], ["Se", "2i", 0.1432, 0.6553, 0.0835], ["Se", "2i", 0.155, 0.3782, 0.0861], ["Se", "2i", 0.1593, 0.4362, 0.6271], ["Se", "2i", 0.1725, 0.7771, 0.3009], ["Se", "2i", 0.1651, 0.0294, 0.4216], ["Se", "2i", 0.1677, 0.1043, 0.9519], ["Se", "2i", 0.1986, 0.7008, 0.7463], ["Se", "2i", 0.3009, 0.1887, 0.244], ["Se", "2i", 0.3144, 0.2706, 0.779], ["Se", "2i", 0.3273, 0.9396, 0.114], ["Se", "2i", 0.3344, 0.5949, 0.446], ["Se", "2i", 0.3514, 0.8501, 0.5869], ["Se", "2i", 0.3552, 0.5102, 0.9203], ["Se", "2i", 0.3643, 0.1668, 0.5938], ["Se", "2i", 0.3753, 0.5095, 0.258], ["Se", "2i", 0.3886, 0.8322, 0.9267]], "relaxed_in": "r²SCAN+rVV10", "starting_structure": "a measured one from the Crystallography Open Database"}, "ground_state": {"method": "r²SCAN+rVV10", "program": "our DFT code", "energy_above_hull_meV_per_atom": 0, "magnetic_order": "none"}, "notes_on_the_results": {"notes": ["Charges from +1 to −1 were calculated, in a supercell of 112 atoms whose images lie 13.6 Å apart. There, at one mean-value k-point, away from Γ, VASP relaxed twelve defect structures with PBEsol, and then, with r²SCAN+rVV10, the best at each charge that the defect held. A relaxation stops, often at its first step in the second functional, once it is predicted to gain under 4 meV more in the first or 8 meV in the second, and that gain is counted. One that runs out of steps may have up to 50 meV left. The size correction (after Kumagai and Oba) uses a static permittivity of 22 to 40 by axis. Of three sites it is on the one that is lowest at a charge of +1, by 0.01 and 0.21 eV in PBEsol. Its other charges were started only there, and on another site its levels may differ. Of the 18 sites that Se has, only three were calculated.", "Aligned by the mean electrostatic potential, HSE06's valence-band top lies 0.26 eV below r²SCAN+rVV10's, and its conduction-band bottom 0.15 eV above r²SCAN+rVV10's, whose gap is 1.63 eV with the supercell's settings. These values leave out spin–orbit coupling, which narrows the ground state's gap by 0.39 eV. Unless it is said below, a deep level stays put while those edges move, so its depth changes by that edge's shift.", "The level (+1/−1) takes more than one electron at once, but there the charge 0 lies 0.08 eV higher with its electron self-trapped (and its self-interaction taken out), so near that a negative U isn't shown.", "At a charge of +1, it has 1 P at 2.51 Å, where Se had 1 P at 2.17 Å, and lies 0.3 Å off the site. At a charge of −1, it has 1 Bi at 3.09 Å, 2 P at 3.15 to 3.55 Å and 5 Se at 3.36 to 3.65 Å, where Se had 1 P at 2.17 Å, 1 Bi at 3.02 Å and 3 Se at 3.48 to 3.70 Å, and lies 0.8 Å off the site.", "The following capture's numbers are only for information, and aren't settled, since one of its two states is never stable. At a charge of 0 the defect can capture a hole from the valence-band top, which frees 1.47 eV. The atoms then move, by 7.7 amu^½ Å in mass-weighted distance, and give 0.59 eV to phonons, so the emission peaks at 0.89 eV. Of that relaxation, 0.08 eV is the correction for the cell's size, mostly for the ions' polarisation beyond it. The motion and its forces are only those within the cell. By the forces that set off that motion, the phonons' mean energy is 13 meV, and so the Huang–Rhys factor is 45. That makes the band 0.21 eV wide at half its height in the cold, and 0.42 eV at 300 K. The two states' parabolas cross 0.33 eV up, which is the classical barrier to capture without light. Any error in HSE06's gap passes into these energies. This capture is at the level (+1/0), 1.47 eV above the valence-band top and 0.57 eV below the conduction-band bottom. That isn't among the levels above, since the state at a charge of 0 misses being stable by 0.08 eV where it comes nearest. In that state the electron traps itself. 28% of its orbital is on one I, with 20% on one P and 26% in all on three Se, up to 4.3 Å away. The I's bond to P, of 2.51 Å, lengthens by 0.31 Å, and its bond to Bi, of 3.44 Å, shortens by 0.18 Å. The I moves 0.28 Å relative to those neighbours.", "With the Fermi level at the valence-band top, the formation energy is 1.73 eV at a charge of 0. By these runs that charge is never stable.", "Another form of this crystal is 1 meV per atom lower, so this one may be unstable to a distortion that this supercell can't hold.", "The remaining notes are on the crystal's structure and ground state.", "The ground state's band edges weren't searched for again with spin–orbit coupling, so its gap with that may be too wide."]}, "run_times": {"this_property": ["Our DFT code, r²SCAN single point, 2 runs (56 atoms): 22 s (6 k-points) and 65 s (30 k-points) on 16 vCPUs (AMD EPYC).", "Our DFT code, r²SCAN single point with band energies, 4 runs (56 atoms): from 45 s (18 k-points, bands at 4 k-points) to 2.5 min (6 k-points, bands at 70 k-points) on 16 vCPUs (AMD EPYC), summing to 6.3 min.", "Our DFT code, HSE06 single point with band energies (56 atoms, 4 k-points, bands at 3 k-points): 31 min on 32 vCPUs (AMD EPYC).", "Our DFT code, r²SCAN DFPT Γ-point phonons, permittivity and Born charges with their ground state (56 atoms, 12 k-points, further k-points of its own for the field's response): 33 min on 16 vCPUs (AMD EPYC).", "pydefect, finite-size charge corrections, 29 runs: 2 to 6 s each on 4 vCPUs, summing to 95 s.", "Its runs, timed or not, include those on the perfect crystal, and any on an element, but not those behind its hull of competing phases."]}}